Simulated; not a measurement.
{"formula": "AuScTe2", "space_group": "P2_1/c", "property": "refractive index and optical absorption", "method": {"name": "r²SCAN+rVV10 by independent particles, moved to HSE06's gap, without excitons, local fields, phonons or spin–orbit coupling", "program": "dft", "known_error": "In our tests on 54 crystals with direct gaps over 1.2 eV, it missed the refractive index measured below the gap by 3% on average, while Abbe numbers were about a quarter too high, and absorption near the edge was often only half the measured."}, "notes": ["Local fields would lower the index and the absorption most for light polarised perpendicular to its layers. In our tests on four layered semiconductors, that index less the one within the layers was 0.2 to 0.6 too high, so a large birefringence may be half the real one, and a small one many times too small or of the wrong sign. If p, d or f levels of Au and Te form a band edge, spin–orbit coupling mixes them, which can brighten a weak or forbidden transition, though not one that parity forbids, and can shrink the spread between polarisations.", "The onsets share the error of HSE06's gap. In our tests on 150 semiconductors to which it gave 1 to 4 eV, HSE06 missed the measured gap by 0.3 eV on average, and was up to about 1 eV too narrow in ionic ones.", "The remaining notes are on the crystal's structure and ground state.", "Without spin–orbit coupling, a narrow gap in r²SCAN+rVV10 of a compound of Sb, Te, Hg or Tl can be too wide as well as too narrow.", "With spin–orbit coupling a gap in r²SCAN+rVV10 is usually too narrow, so it needn't be nearer the real one than the gap without."], "caution": "Some of these results are doubtful; see the notes after them.", "values": {"refractive_index_at_long_wavelengths": 3.42, "electronic_permittivity": 11.7, "refractive_index_at_589_nm": 4.41, "refractive_index_at_589_nm_by_polarisation": {"at 23° from a": 3.9, "at 51° from c": 4.4, "along b": 4.98}, "birefringence_at_long_wavelengths": 0.514, "birefringence_at_589_nm": 1.088, "abbe_number": null, "onset_of_direct_absorption_at_1_per_μm_eV": 1.28, "onset_above_band_gap_eV": 0.15, "onset_of_direct_absorption_at_10_per_μm_eV": 1.85, "direct_absorption_at_589_nm_per_μm": 29, "efficiency_of_an_ideal_solar_cell_0.5_μm_thick_by_direct_absorption_percent": 29.1}, "structure": {"cell": {"a": 8.34, "b": 7.052, "c": 8.761, "beta": 118.1}, "sites": [["Au", "4e", 0.1172, 0.156, 0.0641], ["Sc", "4e", 0.0421, 0.5413, 0.8158], ["Te", "4e", 0.2247, 0.7181, 0.1637], ["Te", "4e", 0.3203, 0.2475, 0.4012]], "relaxed_in": "r²SCAN+rVV10", "starting_structure": "a calculated one from the Alexandria database"}, "ground_state": {"method": "r²SCAN+rVV10", "program": "dft", "energy_above_hull_meV_per_atom": 82, "magnetic_order": "none"}, "notes_on_the_results": {"notes": ["Every transition is moved up by 0.43 eV, which makes the least direct gap 1.13 eV, as in HSE06. That is also its band gap.", "The transition across r²SCAN+rVV10's least direct gap, at Γ, is weak: its Kane energy 2|p|²/m is 0.21 eV, as a mean over polarisations. The first transition at that point whose mean Kane energy is 1 eV or more lies 0.99 eV higher.", "Some polarisation reaches 1 per μm at 1.16 eV, and at 1.70 eV all of them do, a spread of 0.54 eV. The first polarisation lies along b and the last nearly perpendicular to the bc plane, 90° apart.", "Up to 8 eV, the mean ε₂, smoothed by 0.1 eV, has peaks of 14 at 2.5 eV and 12 at 3.6 eV.", "Light of 589 nm lies above the direct gap, so the index there is the real part of a complex one, which we haven't tested and which can change fast with the wavelength. The mean index doesn't rise from 656 nm to 486, where it is 4.53 and 3.80, so it has no Abbe number.", "Sunlight (AM1.5G) offers 43.2 mA/cm² above the band gap of 1.13 eV, of which a film 500 nm thick on a mirror, with no reflection at its front, absorbs 37.7. With only the radiative loss of a perfect absorber with that gap, a film's efficiency would be 29.1%.", "Spin–orbit coupling, which is left out, narrows the least direct gap by 0.16 eV, and may move the onsets by as much."]}, "run_times": {"this_property": ["HSE06 single point with band energies (16 atoms, 36 k-points, bands at 8 k-points): 45 s on 32 vCPUs (AMD EPYC).", "r²SCAN+rVV10 single point with independent-particle optics (16 atoms, 100 k-points, 225 bands, k·p interpolation between the k-points): 63 s on 16 vCPUs (AMD EPYC).", "r²SCAN+rVV10 single point with independent-particle optics (16 atoms, 100 k-points, 1 k-point for the optics, 46 empty bands): 28 s on 16 vCPUs (AMD EPYC).", "Together these used 48 vCPU-minutes."]}}